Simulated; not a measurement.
{"formula": "Al4Sb3As", "space_group": "P-43m", "property": "doping limits", "method": {"name": "r²SCAN+rVV10 supercells of the charged native defects, at one k-point, corrected for their size, and set against HSE06's band edges, with the energies of some that come near setting a limit from a larger supercell of 96 atoms", "program": "VASP 6.6.1, with our DFT code for the band edges and the permittivity, and pydefect 0.10.1 for the correction", "known_error": "Where two crystals' limits differed by 0.75 eV or more, the one with the lower value had reached the higher measured carrier density in 26 of 26 p-type pairs, mostly against three oxides, and 36 of 47 n-type ones, and in wide gaps the limits can be too hopeful by 0.7 eV or more."}, "notes": ["The limits are from vacancies of Al, Sb and As; interstitial Al, Sb and As; the antisites As on Al, Sb on Al, Al on As and Al on Sb. Net charges are in brackets, with any spin. With its electrons paired, each is taken at its usual charges, or, if it has none, at growing charges of both signs, up to one that is too great for it, and beyond 4 only as far as its ions' full charges lead. Unpaired electrons are tried where one of those states has a level for them. A listed state needn't be the defect's stable one anywhere in the gap, and at a high charge may include carriers that the host traps beside it. The supercell has 48 atoms, and its images lie 10.5 Å apart. There, at one mean-value k-point, away from Γ, VASP relaxed 107 defect structures with PBEsol, and then, with r²SCAN+rVV10, each defect's best at each charge that it held. A relaxation stops, often at its first step in the second functional, once it is predicted to gain under 4 meV more in the first or 8 meV in the second, and that gain is counted. One that runs out of steps may have up to 50 meV left. The size correction (after Kumagai and Oba) uses a static permittivity of 11.3.", "A limit is the Fermi level at which the first of these native defects costs nothing, and says nothing of whether a dopant dissolves or is shallow.", "The remaining notes are on the crystal's structure and ground state.", "Without spin–orbit coupling, a narrow gap in r²SCAN+rVV10 of a compound of Sb, Te, Hg or Tl can be too wide as well as too narrow.", "With spin–orbit coupling a gap in r²SCAN+rVV10 is usually too narrow, so it needn't be nearer the real one than the gap without."], "caution": "Some of these results are doubtful; see the notes after them.", "values": {"host_band_gap_eV": 1.42, "p_type_limit_above_valence_band_eV": -0.45, "n_type_limit_below_conduction_band_eV": -0.44, "growth_for_these_limits": "the best for each doping"}, "structure": {"cell": {"a": 6.035}, "sites": [["Al", "4e", 0.2402, 0.2402, 0.2402], ["Sb", "3c", 0, 0.5, 0.5], ["As", "1a", 0, 0, 0]], "relaxed_in": "r²SCAN+rVV10", "starting_structure": "an ordered model of a disordered alloy, made by putting other elements into a structure from the Materials Project or the Crystallography Open Database and relaxing it with the learned potential PET-OMat"}, "ground_state": {"method": "r²SCAN+rVV10", "program": "our DFT code", "energy_above_hull_meV_per_atom": 25, "magnetic_order": "none"}, "notes_on_the_results": {"notes": ["Aligned by the mean electrostatic potential, HSE06's valence-band top lies 0.21 eV below r²SCAN+rVV10's, and its conduction-band bottom 0.08 eV above r²SCAN+rVV10's, whose gap is 1.13 eV with the supercell's settings. These values leave out spin–orbit coupling, which narrows the ground state's gap by 0.18 eV. The chemical potentials are bounded by the crystal's competing phases, calculated in our DFT code with r²SCAN+rVV10 at 0 K. Any lower form of its own formula is ignored. These energies put the crystal 25 meV per atom above its competing phases of other formulas, which is within the functional's error, so it is taken as level with them, which narrows the chemical potentials' range or fixes them.", "With r²SCAN+rVV10, VASP also relaxed the defects that come within 0.2 eV of setting a limit in a larger supercell, of 96 atoms whose images lie 14.8 Å apart, and corrected them likewise. That changed their energies by −0.10 eV for interstitial Al (3+), −0.02 eV for Sb on Al (2+), −0.08 eV for interstitial Al (2+, spin 1/2), −0.05 eV for the Al vacancy (3−) and +0.02 eV for Al on As (2−). The results include those changes, while the structures and the other defects' energies are the first cell's. The first cell alone gave a p-type limit of −0.48 eV and an n-type limit of −0.45 eV. In our tests, doubling the cell once more moved such defects' pinning levels by 0.03 eV on average, either way, and by 0.16 at most.", "p-type limit: −0.45 eV, counted from the valence-band top into the gap, and so inside the band. Only with the Fermi level there would interstitial Al (3+) and Sb on Al (2+) cost nothing. This is with chemical potentials, counted from the elements at 0 K, of −0.20 eV for Al, −0.27 eV for Sb and −1.01 eV for As, in equilibrium with solid AlAs from the Materials Project and solid AlSb from the Materials Project.", "In that growth, with the Fermi level at the valence-band top, the formation energies, in the order in which the donors would pin it, are 1.35 eV for interstitial Al (3+), 0.90 eV for Sb on Al (2+), 0.98 eV for interstitial Al (2+, spin 1/2), 2.19 eV for interstitial Sb (3+), 1.82 eV for As on Al (2+), 2.76 eV for interstitial As (3+), 2.84 eV for the As vacancy (3+), 3.04 eV for the Sb vacancy (3+), 2.68 eV for interstitial Sb (2+, spin 1/2), 1.34 eV for Sb on Al (+, spin 1/2), 2.90 eV for interstitial As (2+, spin 1/2), 3.00 eV for the As vacancy (2+, spin 1/2), 3.08 eV for the Sb vacancy (2+, spin 1/2), 1.99 eV for As on Al (+, spin 1/2), 2.82 eV for interstitial As (+), 2.89 eV for the Sb vacancy (+), 2.97 eV for interstitial Sb (+) and 3.03 eV for the As vacancy (+). Where a defect costs more at a greater charge, by these energies it never takes that charge with the Fermi level in the gap. Interstitial Al (3+) has 4 Al at 2.85 to 2.89 Å and 6 Sb at 2.95 to 3.01 Å.", "n-type limit: −0.44 eV, counted from the conduction-band bottom into the gap, and so inside the band. Only with the Fermi level there would the Al vacancy (3−) cost nothing. This is with chemical potentials, counted from the elements at 0 K, of 0.00 eV for Al, −0.48 eV for Sb and −1.22 eV for As, in equilibrium with elemental Al, solid AlAs from the Materials Project and solid AlSb from the Materials Project.", "In that growth, with the Fermi level at the conduction-band bottom, the formation energies, in the order in which the acceptors would pin it, are 1.31 eV for the Al vacancy (3−), 1.02 eV for Al on As (2−), 1.31 eV for Al on Sb (2−), 1.61 eV for the Al vacancy (2−, spin 1/2), 3.39 eV for the As vacancy (4−, spin 1/2), 3.60 eV for the Sb vacancy (4−, spin 1/2), 2.76 eV for the Sb vacancy (3−), 2.77 eV for the As vacancy (3−), 2.57 eV for the Sb vacancy (2−, spin 1/2), 2.64 eV for the As vacancy (2−, spin 1/2), 1.54 eV for Al on As (−, spin 1/2), 1.58 eV for Al on Sb (−, spin 1/2), 4.80 eV for interstitial As (3−), 6.72 eV for interstitial Sb (4−, spin 1/2), 5.60 eV for interstitial Sb (3−), 4.28 eV for interstitial As (2−, spin 1/2), 4.76 eV for interstitial Sb (2−, spin 1/2), 2.38 eV for the Sb vacancy (−), 2.52 eV for the As vacancy (−), 2.79 eV for interstitial As (−) and 3.11 eV for interstitial Sb (−). Where a defect costs more at a greater charge, by these energies it never takes that charge with the Fermi level in the gap. Around the Al vacancy (3−), its nearest As (at first 2.51 Å away) moves about 0.1 Å inwards, and its 3 nearest Sb (at first 2.65 Å away) move about 0.25 Å inwards.", "A hole or an electron in a wide orbital that is made of a band's own states is taken to move with that band's edge from r²SCAN to HSE06. The formation energies above include that change, which is 0.08 eV for interstitial Sb (2−, spin 1/2) and 0.08 eV for interstitial Sb (4−, spin 1/2)."]}, "run_times": {"this_property": ["Our DFT code, r²SCAN single point, 2 runs (8 atoms): 6 s (54 k-points) and 7 s (256 k-points) on 4 vCPUs (AMD EPYC).", "Our DFT code, r²SCAN single point with band energies, 3 runs (8 atoms): from 5 s (54 k-points, bands at 4 k-points) to 6 s (5×5×5 k-mesh, bands at 4 k-points) on 4 vCPUs (AMD EPYC), summing to 17 s.", "Our DFT code, HSE06 single point with band energies (8 atoms, 5×5×5 k-mesh, bands at 1 k-point): 32 s on 16 vCPUs (AMD EPYC).", "Our DFT code, r²SCAN DFPT Γ-point phonons, permittivity and Born charges with their ground state (8 atoms, 5×5×5 k-mesh, 5×5×5 k-mesh for the density and further k-points of its own for the field's response): 25 s on 16 vCPUs (AMD EPYC).", "pydefect, finite-size charge corrections, 152 runs: 2 to 3 s each on 4 vCPUs, summing to 5.4 min.", "Its runs, timed or not, include those on the perfect crystal, and any on an element, but not those behind its hull of competing phases."]}}